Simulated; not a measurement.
{"material": "monolayer α-In₂Se₃ (tetrahedral In down) on Pt(100)", "family": "contacts to monolayer semiconductors", "design": {"channel": "tetra-down-In2Se3", "contact": "Pt", "face": "(100)"}, "system": "monolayer α-In₂Se₃ (tetrahedral In down) on Pt(100)", "channel": "α-In₂Se₃ (tetrahedral In down)", "contact": "Pt", "contact_structure": "fcc", "contact_face": "(100)", "method": "One unstrained sheet on a slab of the contact, relaxed in r²SCAN+rVV10 by our DFT code, with 0.1 eV of Gaussian smearing, from a structure that the learned potential PET-MAD had chosen and relaxed. The free sheet's HSE06 band edges, with spin–orbit shifts from r²SCAN in VASP, are placed by the electrostatic potential at the sheet's innermost atoms. The values are the cells' weighted mean.", "check_against_measurements": {"summary": "Against published spectra of 18 monolayers on clean conductors (such as those of Bruix et al.), hole barriers were 0.20 eV off (root mean square, and 0.64 at worst), and the change from one channel to another 0.13 eV off, while three monolayer transistors' electron barriers (Xing et al. and Liu et al.) were 0.16 to 0.63 eV under the calculated ones. The change from one contact to another is much less sure: in those spectra it was 0.23 eV off, no better than predicting no change (0.20), and in devices, mostly of thicker flakes that were calculated as one sheet, it was 0.34 eV off against 0.42, a gain that rests on one laboratory's series, with only 5 of 14 large calculated changes measured at half their size or more. One more measured contact gave no result, as its relaxation didn't settle. A later comparison, with one spectrum each of MoSSe, WSSe, PtTe₂, phosphorene, arsenene and PbI₂ (such as that of Sakano et al.), was worse: their hole barriers were 0.38 eV off (0.73 for phosphorene), and a change of channel 0.41 eV, against 0.73 for predicting none. Beyond those, only the dichalcogenides of Mo and W, PtSe₂, InSe and GaSe were compared. The other properties, the metallic compounds and most of the other contacts weren't.", "properties": {"electron barrier": {"bar": "missed, with an error of 0.23 eV in a change of contact in spectra, against 0.20 for predicting no change, though it met the bar in devices and, over all the spectra, for a change of channel", "least_change_taken_as_resolved": "0.45 eV"}, "hole barrier": {"bar": "missed, with an error of 0.23 eV in a change of contact in spectra, against 0.20 for predicting no change, though it met the bar in devices and, over all the spectra, for a change of channel", "least_change_taken_as_resolved": "0.45 eV"}}, "failed": {"a barrier's change between two contacts, against spectra": "an error in a change of 0.23 eV, against a bar of 0.40 and 0.20 for predicting no change, though it beat that against devices"}}, "limits": "This is an ideal, clean and static contact to an undoped sheet, unlike a metal that is evaporated straight onto one. The free sheet's edges are moved rigidly, which leaves out the contact's screening of the gap and the mixing of their states. Barriers read from transistors can be far lower. Only pure Fe, Co and Ni have spin, and no charge density wave is looked for, though a contact's free top layer can relax into one. The sheet can shift one thin slab's work function by up to about 0.3 eV.", "notes": ["its edges are moved with the potential at its middle, so once carriers enter a band that lies on one side, the barriers can be off by about 0.3 eV"], "caution": "Some of these results are doubtful; see the notes after them.", "definitions": "The electron barrier is the sheet's conduction edge less the Fermi level, and the hole barrier the Fermi level less its valence edge. The spacing is between the two facing planes of atoms. The work of separation parts the two without letting either relax.", "free_sheet": {"structure": "α", "lattice_A": [4.028, 4.028], "ionisation_energy_eV": 5.498, "electron_affinity_eV": 3.96}, "values": {"electron_barrier_eV": 0.3, "hole_barrier_eV": 1.238, "work_function_of_slab_underside_eV": 5.801, "vacuum_level_change_on_adding_sheet_eV": -0.515, "rigid_work_of_separation_J_per_m2": 2.947, "spacing_between_outer_planes_A": 2.039}, "cells": [{"contact_thickness": "5 planes", "contact_strains": [0.0262, -0.0125], "area_A2": 70.25, "weight": 0.5, "values": {"electron_barrier_eV": 0.335, "hole_barrier_eV": 1.203, "work_function_of_slab_underside_eV": 5.796, "vacuum_level_change_on_adding_sheet_eV": -0.436, "rigid_work_of_separation_J_per_m2": 2.936, "spacing_between_outer_planes_A": 2.038}, "largest_force_eV_per_A": 0.049, "structure_from_learned_potential": {"cell_A": [[4.028, 0.0, 0.0], [-2.014, 17.441, 0.0], [0.0, 0.0, 31.025]], "symbols": ["Se", "In", "Se", "In", "Se", "Se", "In", "Se", "In", "Se", "Se", "In", "Se", "In", "Se", "Se", "In", "Se", "In", "Se", "Se", "In", "Se", "In", "Se", "Pt", "Pt", "Pt", "Pt", "Pt", "Pt", "Pt", "Pt", "Pt", "Pt", "Pt", "Pt", "Pt", "Pt", "Pt", "Pt", "Pt", "Pt", "Pt", "Pt", "Pt", "Pt", "Pt", "Pt", "Pt", "Pt", "Pt", "Pt", "Pt", "Pt", "Pt", "Pt", "Pt", "Pt", "Pt", "Pt", "Pt", "Pt", "Pt", "Pt", "Pt", "Pt", "Pt", "Pt", "Pt"], "positions_A": [[1.93, 5.25, 17.17], [1.792, 7.492, 18.534], [1.953, 6.973, 20.985], [4.015, 5.824, 22.621], [2.008, 4.329, 23.438], [3.825, 8.618, 17.255], [3.914, 11.109, 18.51], [3.988, 10.387, 20.997], [5.985, 9.242, 22.654], [3.969, 8.059, 24.006], [1.844, 11.541, 16.273], [2.676, 13.728, 18.427], [1.934, 13.862, 20.94], [3.872, 12.677, 22.675], [1.874, 11.546, 24.025], [4.665, 15.042, 17.153], [5.33, 17.356, 18.434], [3.917, 17.149, 20.534], [5.805, 16.128, 22.587], [3.839, 15.056, 23.944], [3.153, 18.388, 16.849], [1.94, 20.856, 17.426], [1.936, 20.74, 20.046], [4.028, 19.624, 21.709], [2.023, 18.65, 23.288], [2.118, 2.009, 14.828], [-0.01, -0.016, 14.824], [2.027, 5.838, 14.854], [0.044, 3.866, 14.8], [1.972, 9.576, 14.777], [-0.02, 7.72, 14.916], [2.001, 13.62, 14.824], [-0.077, 11.62, 14.778], [-0.036, 15.533, 14.845], [0.0, 1.938, 12.843], [2.014, 0.0, 12.843], [0.0, 5.814, 12.843], [2.014, 3.876, 12.843], [0.0, 9.69, 12.843], [2.014, 7.752, 12.843], [0.0, 13.565, 12.843], [2.014, 11.627, 12.843], [2.014, 15.503, 12.843], [2.014, 1.938, 10.87], [0.0, 0.0, 10.87], [2.014, 5.814, 10.87], [0.0, 3.876, 10.87], [2.014, 9.69, 10.87], [0.0, 7.752, 10.87], [2.014, 13.565, 10.87], [0.0, 11.627, 10.87], [0.0, 15.503, 10.87], [0.0, 1.938, 8.907], [2.014, 0.0, 8.907], [0.0, 5.814, 8.907], [2.014, 3.876, 8.907], [0.0, 9.69, 8.907], [2.014, 7.752, 8.907], [0.0, 13.565, 8.907], [2.014, 11.627, 8.907], [2.014, 15.503, 8.907], [2.014, 1.938, 7.0], [0.0, 0.0, 7.0], [2.014, 5.814, 7.0], [0.0, 3.876, 7.0], [2.014, 9.69, 7.0], [0.0, 7.752, 7.0], [2.014, 13.565, 7.0], [0.0, 11.627, 7.0], [0.0, 15.503, 7.0]]}, "structure_after_dft": {"cell_A": [[4.028, 0.0, 0.0], [-2.014, 17.441, 0.0], [0.0, 0.0, 31.025]], "symbols": ["Se", "In", "Se", "In", "Se", "Se", "In", "Se", "In", "Se", "Se", "In", "Se", "In", "Se", "Se", "In", "Se", "In", "Se", "Se", "In", "Se", "In", "Se", "Pt", "Pt", "Pt", "Pt", "Pt", "Pt", "Pt", "Pt", "Pt", "Pt", "Pt", "Pt", "Pt", "Pt", "Pt", "Pt", "Pt", "Pt", "Pt", "Pt", "Pt", "Pt", "Pt", "Pt", "Pt", "Pt", "Pt", "Pt", "Pt", "Pt", "Pt", "Pt", "Pt", "Pt", "Pt", "Pt", "Pt", "Pt", "Pt", "Pt", "Pt", "Pt", "Pt", "Pt", "Pt"], "positions_A": [[1.547, 5.148, 17.241], [2.094, 7.396, 18.674], [0.478, 6.234, 20.499], [2.353, 5.084, 22.255], [0.365, 3.578, 23.104], [4.068, 8.441, 17.229], [4.23, 10.89, 18.779], [2.307, 9.596, 20.396], [4.463, 8.369, 22.291], [2.46, 7.277, 23.69], [1.993, 11.508, 16.302], [2.884, 13.694, 18.657], [0.683, 13.23, 20.898], [2.511, 12.027, 22.62], [0.459, 10.655, 23.698], [4.885, 14.85, 16.984], [4.778, 17.182, 18.533], [2.753, 16.286, 20.076], [4.573, 15.237, 22.678], [2.567, 14.289, 24.094], [2.943, 18.33, 16.816], [1.371, 20.671, 17.212], [0.773, 19.697, 19.712], [2.607, 18.805, 21.54], [0.581, 17.809, 23.048], [2.08, 2.042, 14.969], [-0.101, -0.028, 14.824], [2.067, 5.806, 14.954], [0.055, 3.9, 14.754], [2.026, 9.572, 14.821], [0.031, 7.694, 14.918], [2.007, 13.636, 14.932], [-0.007, 11.632, 14.842], [-0.108, 15.564, 14.87], [0.0, 1.938, 12.882], [2.014, 0.0, 12.882], [0.0, 5.814, 12.882], [2.014, 3.876, 12.882], [0.0, 9.69, 12.882], [2.014, 7.752, 12.882], [0.0, 13.565, 12.882], [2.014, 11.627, 12.882], [2.014, 15.503, 12.882], [2.014, 1.938, 10.935], [0.0, 0.0, 10.935], [2.014, 5.814, 10.935], [0.0, 3.876, 10.935], [2.014, 9.69, 10.935], [0.0, 7.752, 10.935], [2.014, 13.565, 10.935], [0.0, 11.627, 10.935], [0.0, 15.503, 10.935], [0.0, 1.938, 9.009], [2.014, 0.0, 9.009], [0.0, 5.814, 9.009], [2.014, 3.876, 9.009], [0.0, 9.69, 9.009], [2.014, 7.752, 9.009], [0.0, 13.565, 9.009], [2.014, 11.627, 9.009], [2.014, 15.503, 9.009], [2.014, 1.938, 7.116], [0.0, 0.0, 7.116], [2.014, 5.814, 7.116], [0.0, 3.876, 7.116], [2.014, 9.69, 7.116], [0.0, 7.752, 7.116], [2.014, 13.565, 7.116], [0.0, 11.627, 7.116], [0.0, 15.503, 7.116]]}}, {"contact_thickness": "6 planes", "contact_strains": [0.0262, -0.0125], "area_A2": 70.25, "weight": 0.5, "values": {"electron_barrier_eV": 0.265, "hole_barrier_eV": 1.273, "work_function_of_slab_underside_eV": 5.805, "vacuum_level_change_on_adding_sheet_eV": -0.595, "rigid_work_of_separation_J_per_m2": 2.957, "spacing_between_outer_planes_A": 2.04}, "largest_force_eV_per_A": 0.038, "structure_from_learned_potential": {"cell_A": [[4.028, 0.0, 0.0], [-2.014, 17.441, 0.0], [0.0, 0.0, 33.134]], "symbols": ["Se", "In", "Se", "In", "Se", "Se", "In", "Se", "In", "Se", "Se", "In", "Se", "In", "Se", "Se", "In", "Se", "In", "Se", "Se", "In", "Se", "In", "Se", "Pt", "Pt", "Pt", "Pt", "Pt", "Pt", "Pt", "Pt", "Pt", "Pt", "Pt", "Pt", "Pt", "Pt", "Pt", "Pt", "Pt", "Pt", "Pt", "Pt", "Pt", "Pt", "Pt", "Pt", "Pt", "Pt", "Pt", "Pt", "Pt", "Pt", "Pt", "Pt", "Pt", "Pt", "Pt", "Pt", "Pt", "Pt", "Pt", "Pt", "Pt", "Pt", "Pt", "Pt", "Pt", "Pt", "Pt", "Pt", "Pt", "Pt", "Pt", "Pt", "Pt", "Pt"], "positions_A": [[2.945, 16.775, 18.94], [2.982, 19.13, 20.462], [0.976, 18.278, 22.036], [3.267, 17.274, 24.47], [1.243, 16.36, 25.9], [5.009, 20.228, 18.768], [3.234, 22.501, 19.123], [3.054, 21.662, 21.666], [5.064, 20.976, 23.538], [3.07, 19.857, 24.943], [1.402, 24.455, 19.056], [1.982, 26.626, 20.445], [1.325, 25.844, 22.789], [3.096, 24.708, 24.468], [1.047, 23.122, 25.169], [3.965, 27.863, 19.258], [3.929, 30.394, 20.595], [3.313, 29.25, 22.978], [5.304, 28.043, 24.608], [3.293, 26.822, 25.965], [1.956, 30.86, 18.277], [3.104, 33.222, 20.842], [1.106, 32.652, 22.77], [3.396, 31.334, 24.796], [1.368, 30.271, 26.134], [1.937, 1.894, 16.764], [-0.101, 0.039, 16.822], [2.059, 5.846, 16.746], [0.069, 3.94, 16.877], [2.021, 9.666, 16.904], [0.039, 7.808, 16.84], [1.98, 13.561, 16.798], [-0.007, 11.516, 16.756], [-0.026, 15.559, 16.915], [0.0, 1.938, 14.829], [2.014, 0.0, 14.829], [0.0, 5.814, 14.829], [2.014, 3.876, 14.829], [0.0, 9.69, 14.829], [2.014, 7.752, 14.829], [0.0, 13.565, 14.829], [2.014, 11.627, 14.829], [2.014, 15.503, 14.829], [2.014, 1.938, 12.848], [0.0, 0.0, 12.848], [2.014, 5.814, 12.848], [0.0, 3.876, 12.848], [2.014, 9.69, 12.848], [0.0, 7.752, 12.848], [2.014, 13.565, 12.848], [0.0, 11.627, 12.848], [0.0, 15.503, 12.848], [0.0, 1.938, 10.875], [2.014, 0.0, 10.875], [0.0, 5.814, 10.875], [2.014, 3.876, 10.875], [0.0, 9.69, 10.875], [2.014, 7.752, 10.875], [0.0, 13.565, 10.875], [2.014, 11.627, 10.875], [2.014, 15.503, 10.875], [2.014, 1.938, 8.908], [0.0, 0.0, 8.908], [2.014, 5.814, 8.908], [0.0, 3.876, 8.908], [2.014, 9.69, 8.908], [0.0, 7.752, 8.908], [2.014, 13.565, 8.908], [0.0, 11.627, 8.908], [0.0, 15.503, 8.908], [0.0, 1.938, 7.0], [2.014, 0.0, 7.0], [0.0, 5.814, 7.0], [2.014, 3.876, 7.0], [0.0, 9.69, 7.0], [2.014, 7.752, 7.0], [0.0, 13.565, 7.0], [2.014, 11.627, 7.0], [2.014, 15.503, 7.0]]}, "structure_after_dft": {"cell_A": [[4.028, 0.0, 0.0], [-2.014, 17.441, 0.0], [0.0, 0.0, 33.134]], "symbols": ["Se", "In", "Se", "In", "Se", "Se", "In", "Se", "In", "Se", "Se", "In", "Se", "In", "Se", "Se", "In", "Se", "In", "Se", "Se", "In", "Se", "In", "Se", "Pt", "Pt", "Pt", "Pt", "Pt", "Pt", "Pt", "Pt", "Pt", "Pt", "Pt", "Pt", "Pt", "Pt", "Pt", "Pt", "Pt", "Pt", "Pt", "Pt", "Pt", "Pt", "Pt", "Pt", "Pt", "Pt", "Pt", "Pt", "Pt", "Pt", "Pt", "Pt", "Pt", "Pt", "Pt", "Pt", "Pt", "Pt", "Pt", "Pt", "Pt", "Pt", "Pt", "Pt", "Pt", "Pt", "Pt", "Pt", "Pt", "Pt", "Pt", "Pt", "Pt", "Pt"], "positions_A": [[2.917, 16.771, 18.92], [2.866, 19.13, 20.463], [0.855, 18.228, 22.025], [2.654, 17.204, 24.588], [0.645, 16.267, 26.029], [4.984, 20.255, 18.77], [3.41, 22.612, 19.146], [2.904, 21.648, 21.678], [4.81, 20.714, 23.429], [2.774, 19.768, 24.984], [1.556, 24.519, 19.216], [2.158, 26.742, 20.635], [-0.022, 25.672, 22.335], [2.798, 24.435, 24.348], [0.808, 22.944, 25.063], [4.124, 27.806, 19.167], [4.088, 30.243, 20.649], [2.021, 29.003, 22.248], [4.417, 27.746, 24.182], [2.401, 26.694, 25.619], [1.949, 30.877, 18.236], [2.932, 33.061, 20.585], [0.778, 32.625, 22.834], [2.503, 31.443, 24.602], [0.435, 30.027, 25.621], [1.928, 1.912, 16.77], [-0.1, 0.063, 16.82], [2.061, 5.839, 16.687], [0.066, 3.975, 16.912], [2.028, 9.622, 16.867], [0.037, 7.735, 16.92], [1.982, 13.567, 16.783], [0.008, 11.502, 16.761], [-0.012, 15.574, 16.882], [0.0, 1.938, 14.827], [2.014, 0.0, 14.827], [0.0, 5.814, 14.827], [2.014, 3.876, 14.827], [0.0, 9.69, 14.827], [2.014, 7.752, 14.827], [0.0, 13.565, 14.827], [2.014, 11.627, 14.827], [2.014, 15.503, 14.827], [2.014, 1.938, 12.873], [0.0, 0.0, 12.873], [2.014, 5.814, 12.873], [0.0, 3.876, 12.873], [2.014, 9.69, 12.873], [0.0, 7.752, 12.873], [2.014, 13.565, 12.873], [0.0, 11.627, 12.873], [0.0, 15.503, 12.873], [0.0, 1.938, 10.934], [2.014, 0.0, 10.934], [0.0, 5.814, 10.934], [2.014, 3.876, 10.934], [0.0, 9.69, 10.934], [2.014, 7.752, 10.934], [0.0, 13.565, 10.934], [2.014, 11.627, 10.934], [2.014, 15.503, 10.934], [2.014, 1.938, 9.006], [0.0, 0.0, 9.006], [2.014, 5.814, 9.006], [0.0, 3.876, 9.006], [2.014, 9.69, 9.006], [0.0, 7.752, 9.006], [2.014, 13.565, 9.006], [0.0, 11.627, 9.006], [0.0, 15.503, 9.006], [0.0, 1.938, 7.11], [2.014, 0.0, 7.11], [0.0, 5.814, 7.11], [2.014, 3.876, 7.11], [0.0, 9.69, 7.11], [2.014, 7.752, 7.11], [0.0, 13.565, 7.11], [2.014, 11.627, 7.11], [2.014, 15.503, 7.11]]}}], "notes_on_the_results": {"notes": ["in the first cell, the atoms of the sheet's lowest plane lie from 1.43 to 2.36 Å over the contact's top plane, and the barriers are means over places that differ by up to 0.10 eV", "in the second cell, the atoms of the sheet's lowest plane lie from 1.41 to 2.39 Å over the contact's top plane, and the barriers are means over places that differ by up to 0.07 eV", "the sheet is polar, so its ionisation energy and affinity are those of the side that faces the contact; on the free sheet's far side the vacuum level differs from that side's by +1.36 eV, in r²SCAN", "a bond in the sheet has changed by over 10%, so the barriers only say where the free sheet's edges would lie"]}, "run_times": ["starting structure from the learned potential PET-MAD, 2 runs (70 to 79 atoms): 90 to 110 s each on 16 vCPUs (AMD EPYC).", "r²SCAN+rVV10 relaxation in our DFT code, 4 runs (70 to 79 atoms): 1,507 to 5,817 s each on 16 vCPUs (AMD EPYC, Intel Xeon).", "r²SCAN+rVV10 single point in our DFT code, 2 runs (70 to 79 atoms): 145 to 148 s each on 60 vCPUs (AMD EPYC, Intel Xeon).", "r²SCAN+rVV10 single points on the whole and its two parts in our DFT code, 2 runs (70 to 79 atoms): 318 to 366 s each on 16 vCPUs (AMD EPYC)."]}